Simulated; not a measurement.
{"formula": "PtI3", "space_group": "C2/c", "property": "self-trapping of a carrier as a small polaron", "of": {"carrier": "hole"}, "method": {"name": "r²SCAN+rVV10 supercell at one k-point, searched from several distortions in PBEsol, with the carrier's self-interaction avoided by taking its energy from an orbital of the distorted, neutral cell and its forces from a run with a twentieth of it", "program": "VASP 6.6.1, with our DFT code for the permittivities", "known_error": "In 34 cases in oxides and halides, of which only three were free holes, it agreed with measurement on whether a carrier traps itself."}, "notes": ["A starting distortion around a single atom was calculated for I and Pt.", "Only a few of the crystal's bonds and sites were distorted, so a trap elsewhere isn't ruled out.", "The values leave out spin–orbit coupling."], "caution": "The crystal's structure or ground state is in some doubt; see the notes after the results.", "structure": {"cell": {"a": 6.737, "b": 12.034, "c": 13.333, "beta": 100.94}, "sites": [["Pt", "4c", 0.25, 0.25, 0], ["Pt", "4e", 0, 0.595, 0.25], ["I", "8f", 0.1075, 0.246, 0.6208], ["I", "8f", 0.1314, 0.4348, 0.1382], ["I", "8f", 0.1443, 0.0992, 0.1229]], "relaxed_in": "r²SCAN+rVV10", "starting_structure": "a calculated one from the Materials Project"}, "values": {"trapping_energy_eV": 0.0}, "ground_state": {"method": "r²SCAN+rVV10", "program": "our DFT code", "energy_above_hull_meV_per_atom": 0, "magnetic_order": "none"}, "notes_on_the_results": {"notes": ["The supercell has 48 atoms, and its images lie 11.8 Å apart. In that cell, at one mean-value k-point, away from Γ, VASP relaxed four starting distortions with PBEsol, in which none bound the hole, and then the likeliest of them with r²SCAN+rVV10. In r²SCAN+rVV10, at that k-point, the undistorted cell's highest filled orbital is 81% on I and 19% on Pt, counting only what lies within spheres about the atoms.", "No self-trapped hole was found. From the likeliest starting structure it spread too far to count as localised in both functionals, even when the forces that it exerts on the atoms were artificially increased. So the trapping energy is given as 0. A large polaron, wider than the cell, isn't ruled out.", "The remaining notes are on the crystal's structure and ground state.", "The ground state's band edges weren't searched for again with spin–orbit coupling, so its gap with that may be too wide.", "In r²SCAN+rVV10, a gap as narrow as this crystal's is often half the real one, or less."]}, "run_times": {"this_property": ["Our DFT code, r²SCAN single point (16 atoms, 24 k-points): 19 s on 4 vCPUs (AMD EPYC).", "Our DFT code, r²SCAN single point (16 atoms, 80 k-points): 18 s on 16 vCPUs (AMD EPYC).", "Our DFT code, r²SCAN single point with band energies, 2 runs (16 atoms, 50 k-points): 17 s (bands at 30 k-points) and 24 s (bands at 75 k-points) on 16 vCPUs (AMD EPYC).", "Our DFT code, r²SCAN DFPT permittivity and Born charges with their ground state (16 atoms, 24 k-points): 7.6 min on 16 vCPUs (AMD EPYC).", "Our DFT code, r²SCAN DFPT Γ-point phonons with their ground state (16 atoms, 24 k-points): 2.6 min on 16 vCPUs (Intel Xeon)."]}}